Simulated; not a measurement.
{"formula": "YCoO3", "space_group": "Pnma", "property": "Seebeck coefficient against doping and temperature", "of": {"carriers": "electrons"}, "method": {"name": "Boltzmann equation at a constant relaxation time, on HSE06's bands with spin–orbit coupling, as our own script fitted them to its levels and r²SCAN's", "program": "The DFT code and BoltzTraP2 26.3.1", "known_error": "In our only tests with gaps over 1 eV in r²SCAN, on three oxides and TiCoSb, whose gaps reach 2.2 eV, it fell short of all 14 measured coefficients, typically by a third."}, "notes": ["BoltzTraP2 interpolated the bands from 247 k-points that symmetry leaves distinct, and misses further points near the edges by about 1 meV.", "Each mass is that of one parabolic band with as many electrons and the same conductivity or Seebeck coefficient.", "The values without an axis are for grains of all orientations side by side.", "While one sign of carrier conducts, the coefficient depends on how the relaxation time changes with energy, and not on its length. The second set of values has scattering in proportion to the density of states, which in doped crystals missed measurements by more, nearly always falling short, and sometimes had the wrong sign.", "Doping only moves the Fermi level in the static crystal's bands, which is crude at 10²¹ per cm³. Phonon drag and polarons are left out, and whether the crystal can be so doped or so heated isn't calculated.", "The remaining notes are on the crystal's structure and ground state.", "A real form can lie above another if it is made at high pressure or temperature. DFT can also misrank two forms, as r²SCAN puts rutile above anatase, and hcp Co above bcc.", "In a compound of low-spin Fe, Co or Ni without moments, the gap in r²SCAN+U can be too wide as well as too narrow."], "caution": "Some of these results are doubtful; see the notes after them.", "values": {"net_doping_per_cm3": [1e+18, 1e+19, 1e+20, 1e+21], "seebeck_coefficient_microvolt_per_K": {"300 K": [-651, -454, -263, -112], "600 K": [-754, -556, -359, -174], "900 K": [-802, -603, -406, -213]}, "seebeck_coefficient_with_scattering_by_density_of_states_microvolt_per_K": {"300 K": [-568, -371, -186, -68], "600 K": [-687, -490, -296, -134], "900 K": [-754, -556, -360, -180]}, "seebeck_coefficient_by_axis_microvolt_per_K": {"a": {"300 K": [-644, -446, -255, -103], "600 K": [-743, -545, -349, -165], "900 K": [-793, -594, -397, -205]}, "b": {"300 K": [-826, -628, -428, -175], "600 K": [-835, -636, -435, -220], "900 K": [-849, -651, -451, -246]}, "c": {"300 K": [-641, -443, -252, -100], "600 K": [-740, -542, -346, -163], "900 K": [-790, -592, -395, -203]}}, "conductivity_over_relaxation_time_1e18_per_ohm_m_s": {"300 K": [0.025, 0.24, 2.4, 22], "600 K": [0.022, 0.22, 2.2, 21], "900 K": [0.021, 0.21, 2.1, 20]}, "conductivity_over_relaxation_time_by_axis_1e18_per_ohm_m_s": {"a": {"300 K": [0.035, 0.35, 3.4, 29], "600 K": [0.029, 0.29, 2.9, 26], "900 K": [0.026, 0.26, 2.6, 24]}, "b": {"300 K": [0.0035, 0.035, 0.41, 9.6], "600 K": [0.0087, 0.088, 0.9, 11], "900 K": [0.011, 0.11, 1.1, 12]}, "c": {"300 K": [0.035, 0.35, 3.5, 29], "600 K": [0.029, 0.29, 2.9, 26], "900 K": [0.025, 0.25, 2.5, 24]}}, "fermi_level_above_the_conduction_band_bottom_eV": {"300 K": [-0.12, -0.06, 0.0, 0.1], "600 K": [-0.31, -0.19, -0.07, 0.07], "900 K": [-0.53, -0.35, -0.17, 0.03]}, "conductivity_mass_in_electron_masses": {"300 K": [1.1, 1.2, 1.2, 1.3], "600 K": [1.3, 1.3, 1.3, 1.3], "900 K": [1.4, 1.4, 1.4, 1.4]}, "seebeck_mass_in_electron_masses": {"300 K": [3.4, 3.4, 3.5, 4.1], "600 K": [3.8, 3.8, 3.8, 3.8], "900 K": [3.6, 3.6, 3.6, 3.6]}, "highest_power_factor_over_relaxation_time_1e10_W_per_m_K2_s": {"300 K": 28, "600 K": 64, "900 K": 91}, "doping_at_that_power_factor_per_cm3": {"300 K": 9e+20, "600 K": 1e+21, "900 K": 1e+21}, "seebeck_coefficient_at_that_power_factor_microvolt_per_K": {"300 K": -118, "600 K": -174, "900 K": -213}, "gap_of_these_bands_eV": 3.15}, "structure": {"cell": {"a": 5.404, "b": 7.372, "c": 5.145}, "sites": [["Y", "4c", 0.0678, 0.25, 0.4825], ["Co", "4a", 0, 0, 0], ["O", "4c", 0.4737, 0.25, 0.5961], ["O", "8d", 0.2004, 0.5488, 0.6956]], "relaxed_in": "r²SCAN+U (U = 2.3 eV on Co)", "starting_structure": "a calculated one from the Materials Project"}, "ground_state": {"method": "r²SCAN+U", "program": "dft", "energy_above_hull_meV_per_atom": 17, "magnetic_order": "none"}, "notes_on_the_results": {"notes": ["The bands are r²SCAN's, corrected by a fit to HSE06's own levels at 64 k-points. Near the edges the fit misses a point that is left out of it by about 25 meV, on average.", "The bands have a gap of 3.15 eV, against a gap of 1.01 eV in r²SCAN with spin–orbit coupling.", "Within 0.3 eV of their bottom, the conduction bands have minima at Γ (one valley), at the zone-boundary point k = (0, 0.5, 0) (one valley, 0.03 eV higher), at the zone-boundary point k = (0.5, 0, 0.5) (one valley, shared by 2 bands, 0.08 eV higher) and at Γ (one valley, 0.16 eV higher). Here k is in the reciprocal axes of the conventional cell. Near the valence band's top the fit misses one of HSE06's own levels by 109 meV. Valleys with a barrier of under 15 meV between them count as one.", "The highest power factor is sought among the dopings of 10¹⁷ to 10²¹ per cm³ that give the coefficient the carriers' own sign, and leave the Fermi level within 0.5 eV of the gap. At 600 and 900 K it is still rising at one of those limits.", "The remaining notes are on the crystal's structure and ground state.", "The crystal lies 17 meV per atom above another structure of this formula, one from our own calculations in space group P2_1/m."]}, "run_times": {"this_property": ["r²SCAN single point, 2 runs (20 atoms): 13 s (54 k-points) and 22 s (200 k-points) on 4 vCPUs (AMD EPYC).", "r²SCAN single point with band energies (20 atoms, 54 k-points, bands at 80 k-points): 9 s on 16 vCPUs (AMD EPYC).", "r²SCAN single point with band energies (20 atoms, 54 k-points, bands at 24 k-points): 15 s on 4 vCPUs (AMD EPYC).", "r²SCAN+SOC single point with band energies, 7 runs (20 atoms, 54 k-points): from 13 s (bands at 10 k-points) to 33 s (bands at 58 k-points) on 16 vCPUs (AMD EPYC), summing to 2.8 min.", "Gaussian-process model of a hybrid's correction to the bands, 5 runs: 1 to 3 s each on 4 vCPUs (AMD EPYC), summing to 11 s.", "HSE06+SOC single point with band energies, 8 runs (20 atoms, 24 k-points, light settings): from 64 s (bands at 6 k-points) to 87 s (bands at 9 k-points) on 32 vCPUs (AMD EPYC), summing to 9.9 min.", "BoltzTraP2, band interpolation and Boltzmann transport (20 atoms, 19 bands, 247 irreducible k-points): 7 s on 4 vCPUs (AMD EPYC).", "BoltzTraP2, band interpolation and search for valleys (20 atoms, 19 bands, 247 irreducible k-points): 3 s on 4 vCPUs (AMD EPYC).", "Together these used 6.2 vCPU-hours."]}}